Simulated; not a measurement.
{"formula": "SrRu2Ge2", "space_group": "I4/mmm", "property": "surface energy and work function", "of": {"face": "(1 0 3)", "termination": "Ru, with Ge at 0.48 Å beneath it as cut"}, "method": {"name": "r²SCAN on a slab", "program": "dft", "known_error": "In our r²SCAN tests, work functions were 0.2 eV too low on average and up to 0.7 (37 faces of 16 crystals), and five elements' mean surface energies within 21% of measurement; compounds' are untested."}, "notes": ["The surface stress is rough: in our test on one face of a metal, it went from 0.8 to 1.9 N/m with the mesh and the thickness.", "The cut breaks 16.8 Sr–Ru (3.37 Å), 11.2 Sr–Ge (3.39 Å), 5.6 Ru–Ge (2.43 Å) and 5.6 Ru–Ru (3.06 Å) bonds per nm², for the two new faces together.", "The slab is bare and stoichiometric. A learned potential (PET-OMat) chose its cut and starting positions, from which r²SCAN relaxed it. A reconstruction may have been missed, and no other thickness was tried."], "structure": {"cell": {"a": 4.321, "c": 10.323}, "sites": [["Sr", "2a", 0, 0, 0], ["Ru", "4d", 0, 0.5, 0.25], ["Ge", "4e", 0, 0, 0.3575]], "relaxed_in": "r²SCAN", "starting_structure": "a calculated one from the Materials Project", "slab": {"atoms": 30, "thickness_A": 16.2, "surface_cell": {"a": 4.32, "b": 8.56, "gamma": 104.6}}}, "values": {"surface_energy_J_per_m2": 1.34, "work_function_eV": 4.03, "tensile_surface_stress_averaged_over_directions_N_per_m": 1.0, "outer_atoms_move_out_from_slab_middle_A": {"Ru": -0.15}}, "ground_state": {"method": "r²SCAN", "program": "dft", "energy_above_hull_meV_per_atom": 0, "magnetic_order": "none"}, "run_times": {"this_property": ["The learned potential PET-OMat, first guess at the structure, which DFT may not use (5 atoms): 9 s on 4 vCPUs (AMD EPYC).", "The learned potential PET-OMat, screening and relaxations of candidate slabs, 3 runs (at most 112 atoms): from 36 s (1 face) to 87 s (12 faces) on 16 vCPUs, summing to 2.9 min.", "r²SCAN relaxation in a fixed cell, 4 runs (cell with vacuum): from 19 s (20 atoms, 81 k-points, 4 steps) to 84 s (40 atoms, 35 k-points, 5 steps) on 16 vCPUs (AMD EPYC), summing to 3.0 min.", "r²SCAN single point, 6 runs: from 20 s (10 atoms, 1,053 k-points) to 73 s (40 atoms, 70 k-points, cell with vacuum) on 16 vCPUs, summing to 4.7 min.", "r²SCAN single point, 2 runs (5 atoms): 60 s (2,873 k-points) and 87 s (2,275 k-points) on 4 vCPUs (Intel Xeon).", "Together these used 3.0 vCPU-hours.", "These runs were for 4 cuts of its faces together."]}}